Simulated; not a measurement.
{"formula": "C8H10I2", "space_group": "C2/c", "property": "orbital make-up of the electronic states", "method": {"name": "r²SCAN+rVV10, with Löwdin's projections of the states", "program": "our DFT code", "known_error": "In our tests on 61 crystals, our DFT code and VASP agreed within 0.05 eV on a centre and 1 point on a share nine times in ten, but another choice of orbitals often changes a share by 10 to 60% of itself, and typically moves a centre by 0.1 eV, or by 0.3 for an early metal's d and 0.7 for a metal's p."}, "notes": ["Our DFT code projects the states on free atoms' orbitals, made orthogonal by Löwdin's method, and our own script averages over energy, so counts and shares are approximate.", "A shell's centre is the mean energy of the middle 80% of its filled states, over all its element's atoms, and its marks are the means around their 10% and 90% points. Its count includes its share of the bonds, so a formally empty shell has one too.", "Energies are from the valence-band top, and states are counted down to −12 eV, or −17 for C 2p and I 5p. A shell may have gaps between its marks, so its centre is a mean and needn't be a level. Weight in a distant band can pull a mark far out, and the centre too.", "The shares of the highest filled and the lowest empty state are means over any states that are degenerate with them. Those within 0.3 eV can differ, since a flatter band nearby can outweigh that state.", "The rest of the states lies in shells that aren't named, such as most elements' outer s, or in no orbital, as between the atoms.", "These states are calculated without spin–orbit coupling, which would split I 5p.", "The remaining notes are on the crystal's structure and ground state.", "In a crystal of molecules, the gap in r²SCAN+rVV10 was typically 35 to 45% narrower than by G₀W₀ in our tests."], "structure": {"cell": {"a": 12.774, "b": 8.838, "c": 10.704, "beta": 126.41}, "sites": [["C", "8f", 0.0168, 0.1605, 0.195], ["C", "8f", 0.0196, 0.4422, 0.1954], ["C", "8f", 0.0299, 0.3, 0.4063], ["C", "8f", 0.0926, 0.0614, 0.1897], ["H", "8f", 0.0024, 0.2965, 0.0196], ["H", "8f", 0.019, 0.4575, 0.8786], ["H", "8f", 0.1169, 0.0721, 0.1088], ["H", "8f", 0.1259, 0.4471, 0.2629], ["H", "8f", 0.1368, 0.3012, 0.4826], ["I", "8f", 0.1835, 0.1262, 0.8352]], "relaxed_in": "r²SCAN+rVV10", "starting_structure": "a measured one from the Crystallography Open Database"}, "values": {"filled_shells": {"C 2p": {"electrons_per_atom": 3.2, "centre_eV": null, "lower_mark_eV": null, "upper_mark_eV": -1.4}, "H 1s": {"electrons_per_atom": 0.7, "centre_eV": -5.06, "lower_mark_eV": -9.8, "upper_mark_eV": -2.2}, "I 5p": {"electrons_per_atom": 5.0, "centre_eV": -1.61, "lower_mark_eV": -4.7, "upper_mark_eV": -0.3}}, "shares_within_0.3_eV_of_the_valence_band_top_percent": {"I 5p": 51, "C 2p": 45, "H 1s": 3, "the rest": 1}, "shares_within_0.3_eV_of_the_conduction_band_bottom_percent": {"C 2p": 37, "I 5p": 31, "H 1s": 3, "the rest": 29}, "shares_of_the_highest_filled_state_percent": {"I 5p": 63, "C 2p": 34, "H 1s": 2, "the rest": 1}, "shares_of_the_lowest_empty_state_percent": {"C 2p": 32, "I 5p": 30, "H 1s": 4, "the rest": 33}}, "ground_state": {"method": "r²SCAN+rVV10", "program": "our DFT code", "energy_above_hull_meV_per_atom": 180, "magnetic_order": "none"}, "notes_on_the_results": {"notes": ["Part of C 2p lies far down, among the s bands, which pull its lower mark down to −11.1 eV, and can pull its centre too, which comes out at −4.91 eV, so neither is given as a value.", "The remaining notes are on the crystal's structure and ground state.", "Its volume ends 8% smaller than in the measured structure from which it began. The calculation leaves out thermal and zero-point expansion."]}, "run_times": {"this_property": ["Our DFT code, r²SCAN+rVV10 single point with density of states (40 atoms, 4×4×4 k-mesh, 9×9×9 k-mesh for the density of states): 52 s on 16 vCPUs (AMD EPYC)."]}}